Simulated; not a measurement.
{"formula": "Y6Al2Sb", "space_group": "Immm", "property": "relaxed structure and formation energy", "method": {"name": "r²SCAN", "program": "dft", "known_error": "On alloys and other crystals with few anions or none in our tests, it missed measured formation enthalpies by 0.05 eV per atom and volumes by 1.5% on average. Its competing phases and elements may have used any of our builds. Put on one zero, their energies agreed within 0.13 meV per atom in nine of ten, but about one magnetic run in fifty ended in another state."}, "notes": ["A learned potential took the relaxation's first steps, and DFT finished it. No distortion of lower symmetry was looked for, except any that an order of spins or orbitals brings, so the crystal may be unstable against one.", "The values with spin–orbit coupling rest on a further run, with no atom moved and the spins started along c. All the others leave it out.", "The hull is built from a list of measured and predicted phases of these elements, in the same method. Most of those were relaxed by a learned potential and then loosely by DFT, which in a few left the potential's cell as it was.", "In our tests the cohesive energies of 22 transition metals missed by 0.4 eV per atom on average, and a compound carries its elements' errors in proportion.", "The states at the Fermi level are averaged over about 0.1 eV.", "A label such as Y1 counts that element's sites, in the structure's order.", "The formation energy is relative to hcp Y (ferromagnetic in r²SCAN, unlike the real metal; the moments lower that metal by about 40 meV per Y atom), fcc Al and rhombohedral Sb.", "Our list of phases has no other structure of this formula, so none was compared."], "caution": "Some of these results are doubtful; see the notes after them.", "values": {"formation_energy_eV_per_atom": -0.479, "energy_above_hull_meV_per_atom": 85, "cohesive_energy_eV_per_atom": 4.31, "band_gap_eV": 0.0, "states_at_fermi_level_per_eV_per_atom": 0.67, "unenhanced_sommerfeld_coefficient_mJ_per_K2_per_mol_of_atoms": 1.58, "density_g_per_cm3": 4.63, "volume_Å3_per_atom": 28.24, "magnetic_order": "antiferromagnetic", "kind_of_order_is_decided_in_this_method": true, "net_moment_μB_per_formula_unit": 0.0, "formation_energy_with_spin_orbit_eV_per_atom": -0.479, "band_gap_with_spin_orbit_eV": 0.0, "states_at_fermi_level_with_spin_orbit_per_eV_per_atom": 0.67, "dimensions_of_bonding": 3, "is_polar": false, "nearest_neighbours_Å": {"Al–Al": 2.6, "Y–Al": 2.98, "Y–Sb": 3.23}, "neighbours": {"Y1": "3 Al (1 at 2.98 and 2 at 3.07 Å), 1 Sb at 3.49 Å and 10 Y at 3.57 to 3.97 Å", "Y2": "2 Al at 3.04 and 3.28 Å, 2 Sb at 3.23 and 3.40 Å and 9 Y at 3.57 to 3.80 Å", "Y3": "3 Al (2 at 3.07 and 1 at 3.17 Å), 2 Sb at 3.27 and 3.66 Å and 9 Y at 3.58 to 3.97 Å", "Al1": "1 Al at 2.74 Å, 8 Y (2 at 3.04, 4 at 3.07 and 2 at 3.17 Å) and 1 Sb at 3.40 Å", "Al2": "1 Al at 2.60 Å and 8 Y (2 at 2.98, 4 at 3.07 and 2 at 3.28 Å)", "Sb1": "8 Y (4 at 3.23 and 4 at 3.27 Å) and 2 Al at 3.40 Å", "Sb2": "12 Y (4 at 3.40, 4 at 3.49 and 4 at 3.66 Å) [icosahedron]"}, "lowest_mixture_of_other_formulas": [{"formula": "Y5Al2Sb", "space_group": "Cmcm", "share_of_atoms": 0.889, "formation_energy_eV_per_atom": -0.635, "structure_is_from": "our own calculations"}, {"formula": "Y", "share_of_atoms": 0.111}], "energy_above_that_mixture_meV_per_atom": 85}, "structure": {"cell": {"a": 9.545, "b": 9.733, "c": 10.943}, "sites": [["Y", "8l", 0, 0.2015, 0.1764], ["Y", "8m", 0.3038, 0, 0.2407], ["Y", "8n", 0.3123, 0.281, 0], ["Al", "4e", 0.1438, 0, 0], ["Al", "4i", 0, 0, 0.3811], ["Sb", "2b", 0, 0.5, 0.5], ["Sb", "2d", 0.5, 0, 0.5]], "relaxed_in": "r²SCAN", "before_relaxation": {"source": "a calculated one from the Alexandria database", "space_group": "Immm", "cell": {"a": 9.566, "b": 9.806, "c": 10.799}, "sites": [["Y", "8l", 0, 0.2027, 0.1776], ["Y", "8m", 0.2989, 0, 0.2429], ["Y", "8n", 0.316, 0.2748, 0], ["Al", "4e", 0.1427, 0, 0], ["Al", "4i", 0, 0, 0.3807], ["Sb", "2b", 0, 0.5, 0.5], ["Sb", "2d", 0.5, 0, 0.5]]}}, "notes_on_the_results": {"notes": ["DFT often gives a metal weak moments that the real one lacks, so this one's may not be real."]}, "run_times": {"relaxation_and_ground_state": ["The learned potential PET-MAD, first guess at the structure, which DFT may not use (18 atoms): 15 s on 4 vCPUs (AMD EPYC).", "r²SCAN single point, 2 runs (18 atoms): 26 s (96 k-points, light settings) and 62 s (3×3×3 k-mesh, spin-polarised) on 4 vCPUs (Intel Xeon).", "r²SCAN single point, 19 runs (spin-polarised): from 14 s (18 atoms, 96 k-points, light settings) to 3.2 min (36 atoms, 48 k-points, light settings) on 16 vCPUs, summing to 21 min.", "r²SCAN relaxation, 2 runs (spin-polarised): 26 s (18 atoms, 72 k-points, 6 steps) and 59 s (36 atoms, 36 k-points, 5 steps) on 16 vCPUs.", "r²SCAN single point with band energies (36 atoms, 96 k-points, bands at 72 k-points, spin-polarised): 73 s on 16 vCPUs (AMD EPYC).", "r²SCAN single point with density of states (36 atoms, 3×3×3 k-mesh, 6×6×6 k-mesh for the density of states, spin-polarised): 79 s on 16 vCPUs (Intel Xeon).", "r²SCAN+SOC single point with density of states (36 atoms, 3×3×3 k-mesh, 6×6×6 k-mesh for the density of states): 3.4 min on 16 vCPUs (AMD EPYC).", "Together these used 7.8 vCPU-hours."]}}